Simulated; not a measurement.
{"formula": "La2NiInO6", "space_group": "P2_1/c", "property": "electric field gradients and quadrupole couplings", "method": {"name": "r²SCAN+U (U = 2.4 eV on Ni)", "program": "our DFT code", "known_error": "In our tests on 74 crystals, none a known magnet or with a U, 83 quadrupole couplings lay typically 10% from the measured ones, but small ones can be far off, and in four salts with nearly degenerate d orbitals Fe's Mössbauer splittings were mostly 1.6 to 3 times too large."}, "notes": ["The gradients are for atoms at rest. Vzz is the tensor's principal value of largest size. A coupling is the size of eQVzz/h, for the isotope's tabulated quadrupole moment Q (Stone, IAEA, INDC(NDS)-0833, 2021). A site's number counts its element's sites in the structure's order.", "Spin–orbit coupling is left out, which can move the gradients at and beside In. In our tests it moved some heavy elements' by next to nothing, and Bi's in Bi₂Se₃ by over half.", "The gradient at Ni is less sure than the known error says. In our repeats of gradients over 0.3 × 10²¹ V/m² that passed our other checks, our DFT code's and VASP's sizes differed by over a quarter at 17 of 48 sites of Ni and 12 of 44 of Ir, against 4% of all others.", "The gradients are those of the magnetic state, whose order, uneven filling of the orbitals or slight distortion can give a site a gradient or an asymmetry that the structure's symmetry forbids. Where it makes a site's atoms differ, the largest is given. An NQR line leaves out the hyperfine field of that order, which would split it.", "The remaining notes are on the crystal's structure and ground state.", "In our tests on oxides, the gap in r²SCAN with a U missed measured ones by 0.5 eV on average, and was about as often too wide as too narrow.", "r²SCAN+U can choose the wrong magnetic order, or give one to a crystal that really has none."], "caution": "The crystal's structure or ground state is in some doubt; see the notes after the results.", "values": {"sites": {"La": {"Vzz_1e21_V_per_m2": -12.1, "asymmetry": 0.31, "isotope": "139La", "quadrupole_coupling_size_MHz": 60.3, "highest_NQR_line_MHz": 12.8}, "Ni": {"Vzz_1e21_V_per_m2": -3.2, "asymmetry": 0.06, "isotope": "61Ni", "quadrupole_coupling_size_MHz": 12.5, "highest_NQR_line_MHz": 6.27}, "In": {"Vzz_1e21_V_per_m2": -7.33, "asymmetry": 0.29, "Vzz_axis": "towards a neighbouring O", "isotope": "115In", "quadrupole_coupling_size_MHz": 137, "highest_NQR_line_MHz": 22.6}, "O1": {"Vzz_1e21_V_per_m2": 9.13, "asymmetry": 0.09, "isotope": "17O", "quadrupole_coupling_size_MHz": 5.65, "highest_NQR_line_MHz": 1.69}, "O2": {"Vzz_1e21_V_per_m2": 9.45, "asymmetry": 0.16, "isotope": "17O", "quadrupole_coupling_size_MHz": 5.85, "highest_NQR_line_MHz": 1.75}, "O3": {"Vzz_1e21_V_per_m2": 6.22, "asymmetry": 0.09, "isotope": "17O", "quadrupole_coupling_size_MHz": 3.85, "highest_NQR_line_MHz": 1.15}}}, "structure": {"cell": {"a": 5.577, "b": 5.589, "c": 9.772, "beta": 122.52}, "sites": [["La", "4e", 0.2329, 0.0387, 0.7455], ["Ni", "2a", 0, 0, 0], ["In", "2d", 0.5, 0, 0.5], ["O", "4e", 0.1466, 0.2263, 0.4501], ["O", "4e", 0.2161, 0.7014, 0.4471], ["O", "4e", 0.3424, 0.0218, 0.2501]], "relaxed_in": "r²SCAN+U (U = 2.4 eV on Ni)", "starting_structure": "a calculated one from the Alexandria database"}, "ground_state": {"method": "r²SCAN+U", "program": "our DFT code", "energy_above_hull_meV_per_atom": 52, "magnetic_order": "ferromagnetic"}, "notes_on_the_results": {"notes": ["By Löwdin's projections, In's p orbital along the axis of Vzz holds 0.44 electrons, and the two across it 0.43 each on average. These counts move charge from anions to cations, so they compare only between sites with like neighbours, and to about 0.03 electron. In our tests an imbalance of under 0.2 electron followed the gradient poorly.", "The remaining notes are on the crystal's structure and ground state.", "The gap depends on the magnetic order: on the k-points of the final runs in r²SCAN+U, an order with opposed spins at +6.0 meV per Ni has a gap about 0.4 eV wider than the given order's.", "The electrons with a U may settle in several states, and this is the lowest that a search found in this cell."]}, "run_times": {"this_property": ["Our DFT code, r²SCAN+U single point with electric field gradients (20 atoms, 192 k-points, spin-polarised): 51 s on 16 vCPUs (AMD EPYC).", "Our DFT code, r²SCAN+U single point (20 atoms, 192 k-points, spin-polarised): 59 s on 16 vCPUs (AMD EPYC).", "Together these used 29 vCPU-minutes."]}}